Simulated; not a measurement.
{"material": "amorphous Al₂SiO₅", "defect": "interstitial H", "method": "These results are calculated by density functional theory, in the hybrid HSE06 unless a key names another functional. The film is modelled by 6 periodic cells, with no surface, which were chosen from 8 for a low energy, a wide gap and few dangling bonds. First the learned potential PET-MAD-S 1.6 quenched them from the melt at about 70 K/ps, with springs to keep hot anions from pairing. r²SCAN then aged each by keeping whichever of over 100 local disturbances lowered it, and r²SCAN+rVV10 relaxed it to zero stress. Plain r²SCAN then relaxed its atoms once more. Each site is a random hollow of a cell. The film only relaxes about the defect, and isn't melted or annealed with it, so an impurity that was there during growth may be bonded otherwise. The search can move the defect by a bond or more, and to another place at each charge. Our plane-wave PAW DFT code relaxed each charge at fixed volume and spin, first in r²SCAN (500 eV) from distorted starts and from the neighbouring charges' structures, and then in HSE06 (450 eV) from the best of those, at the k-point (¼, ¼, ¼), with Γ too for the band edges. Spin–orbit coupling and zero-point motion are left out. Charged cells have Kumagai and Oba's correction, and vertical levels that of Gake et al., both in our own code, with the film's dielectric constants from perturbation theory in r²SCAN, at Γ in one to three of its cells.", "known_error": "In our tests, mostly on vacancies, H and main-group guests in oxides and nitrides, a site's thermodynamic level in HSE06 moved by 0.05 eV in VASP at the same structures (root mean square), by 0.2 in a cell four times as large, and by 0.2 with 60% more starts, which moved a mean of six sites by 0.1. Most hardly moved, and a few by 1 eV or more. Those starts moved HSE06's vertical levels by 0.4 eV, and formation energies in both HSE06 and r²SCAN by 0.2, apart from two sites in Si₃N₄. Where we compared them, HSE06's gaps of such cells lay from about 1.5 eV under measured ones (SiO₂ and AlN) to about 1 over (Nb₂O₅), so whether a level near an edge is in a real film's gap isn't settled.", "check_against_measurements": "In HSE06, eleven vertical levels in amorphous oxides were 0.9 eV from measured absorption, photoemission and detrapping energies (root mean square), which misses our bar of 0.6, though an absorption also has the attraction that these leave out. The error in a change was 1.2 eV, against 2.1 for predicting none. HSE06's thermodynamic levels in two silicate glasses failed against redox potentials in melts: under 80% of pairs were in order, and changes were worse than predicting none. A melt compensates each charge and these cells don't, and the errors follow the defect's charge, by about 1 eV for each unit.", "warnings": ["Some of these results are doubtful; see the notes after them."], "definitions": "A level is the Fermi level at which two relaxed charges are equal in energy, whatever barrier lies between them. A vertical level keeps the atoms of its first charge, and has no attraction between electron and hole. Each method's edges are its own highest filled and lowest empty levels of the same cell with nothing added. They can be tail states, and they and the film's own traps can lie on the miscoordinated atoms that a fast quench leaves. U is the level at which a charge gains an electron less that at which it loses one. It is given only at sites where every carrier is on or beside the defect, so its mean needn't be the difference of the mean levels. A carrier counts as spread if under about half of it lies in a sphere of 15 atoms' volume. So small a cell can't hold a shallow, hydrogen-like state. A state with no unpaired electron is spin-restricted. Each method has its own state of each charge, which is the lowest that it found, except that one with a spread carrier has to be 0.7 eV lower to count, and one with a carrier trapped elsewhere 0.5 eV. Charges that weren't tried can be lower, as the film itself can trap further carriers. A bond is any contact within 0.45 Å of the covalent radii's sum that no third atom bridges at over 80°. Formation energies have the Fermi level at the method's own valence edge, and exchange atoms with H₂ molecules. They leave out what the glass itself gained, where undoing the defect shows a gain. An atom's spin or share is that in its Voronoi cell.", "charges_tried": ["+1", "0", "−1"], "site": "1 of 6", "place_angstrom": [3.83, 10.64, 2.7], "the_host_cells_atoms_by_number_of_bonds_in_r2scan": {"Al": {"4": 12, "5": 13, "6": 3}, "O": {"2": 24, "3": 45, "4": 1}, "Si": {"4": 14}}, "structure_before_relaxing_made_from_the_r2scan_host": {"lattice_angstrom": [[10.888, -0.079, 0.118], [-0.082, 11.377, -0.015], [0.118, -0.008, 10.495]], "positions_angstrom": {"Al1": [5.5, 3.49, 6.56], "Al2": [3.25, 6.73, 4.83], "Al3": [6.66, 0.63, 7.4], "Al4": [4.6, 1.28, 4.13], "Al5": [5.58, 9.27, 8.54], "Al6": [2.95, 8.2, 7.09], "Al7": [7.07, 10.8, 4.66], "Al8": [3.41, 3.93, 8.96], "Al9": [7.32, 7.3, 9.79], "Al10": [5.55, 6.61, 2.05], "Al11": [2.22, 10.09, 4.27], "Al12": [3.29, 8.35, 0.02], "Al13": [9.61, 1.82, 4.29], "Al14": [3.8, 2.05, 1.01], "Al15": [4.62, 9.95, 5.51], "Al16": [9.02, 7.96, 2.28], "Al17": [9.33, 3.24, 0.22], "Al18": [4.74, 3.98, 3.48], "Al19": [0.73, 3.46, 8.5], "Al20": [0.29, 7.69, 0.63], "Al21": [0.45, 5.85, 3.08], "Al22": [9.62, 0.6, 8.81], "Al23": [5.57, 4.76, 10.39], "Al24": [9.42, -0.14, 6.18], "Al25": [1.47, 1.46, 10.24], "Al26": [2.8, 3.67, 5.83], "Al27": [2.96, 6.21, 1.85], "Al28": [4.69, -0.07, 9.98], "O29": [5.91, 11.35, 5.91], "O30": [1.87, 6.25, 0.49], "O31": [9.1, 10.78, 9.96], "O32": [1.72, 8.86, 0.59], "O33": [4.51, 9.3, 7.14], "O34": [0.99, 4.33, 2.47], "O35": [4.35, 5.15, 2.04], "O36": [3.22, 8.73, 5.03], "O37": [10.42, 9.11, 1.55], "O38": [6.43, 4.31, 2.99], "O39": [10.54, 5.6, 7.31], "O40": [1.7, 6.98, 6.1], "O41": [3.65, 11.17, 4.59], "O42": [5.31, 0.79, 0.88], "O43": [8.51, 4.02, 7.63], "O44": [0.67, 11.32, 0.34], "O45": [1.83, 0.62, 6.98], "O46": [5.75, 11.18, 8.64], "O47": [1.2, 3.31, 6.74], "O48": [8.55, 3.14, 4.03], "O49": [3.86, 3.46, 7.25], "O50": [7.46, 1.96, 1.91], "O51": [10.23, 4.3, 9.44], "O52": [8.65, 0.37, 4.58], "O53": [5.95, 7.41, 8.39], "O54": [0.13, 1.73, 8.78], "O55": [10.65, 5.82, 4.75], "O56": [7.1, 9.13, 9.48], "O57": [8.29, 8.26, 0.65], "O58": [6.04, 5.1, 6.8], "O59": [0.31, 7.16, 9.46], "O60": [4.07, 7.54, 1.37], "O61": [4.59, 5.35, 8.96], "O62": [3.29, 0.87, 10.16], "O63": [10.76, 2.5, 0.82], "O64": [1.71, 10.34, 2.67], "O65": [2.11, 6.65, 3.3], "O66": [5.18, 2.76, 5.01], "O67": [10.33, 6.69, 2.04], "O68": [6.23, 6.29, 0.43], "O69": [0.82, 10.29, 5.3], "O70": [8.49, 6.39, 8.93], "O71": [5.0, 6.9, 3.96], "O72": [6.0, 9.29, 4.45], "O73": [4.32, 2.37, 2.73], "O74": [2.09, 2.12, 1.46], "O75": [2.94, 7.51, 8.95], "O76": [10.37, 10.71, 7.55], "O77": [4.47, 9.56, 9.96], "O78": [8.22, 9.8, 5.94], "O79": [1.95, 5.09, 8.53], "O80": [2.09, 2.92, 9.43], "O81": [8.64, 4.15, 1.52], "O82": [7.24, 10.61, 1.37], "O83": [10.53, 1.4, 5.81], "O84": [4.4, 3.42, 10.45], "O85": [9.08, 8.65, 3.85], "O86": [10.01, 7.87, 6.25], "O87": [4.07, 6.78, 6.61], "O88": [3.51, 4.82, 4.71], "O89": [7.44, 7.35, 5.41], "O90": [6.46, 2.4, 7.64], "O91": [2.37, 2.19, 4.96], "O92": [6.1, 0.36, 3.41], "O93": [8.39, 0.65, 7.43], "O94": [6.95, 4.0, 9.73], "O95": [1.82, 9.41, 7.62], "O96": [7.05, 7.41, 2.75], "O97": [10.97, 1.81, 3.29], "O98": [8.54, 2.11, 9.55], "Si99": [5.19, 6.17, 7.63], "Si100": [6.59, 0.62, 1.87], "Si101": [9.37, 5.23, 8.34], "Si102": [0.11, 6.65, 5.99], "Si103": [1.21, 1.78, 6.04], "Si104": [7.61, 3.11, 8.62], "Si105": [8.76, 8.36, 5.39], "Si106": [0.76, 2.8, 2.06], "Si107": [6.39, 7.7, 4.22], "Si108": [1.0, 10.53, 6.9], "Si109": [7.76, 3.45, 2.67], "Si110": [1.74, 6.44, 9.34], "Si111": [7.97, 9.81, 0.13], "Si112": [0.88, 10.13, 1.33], "H113": [3.83, 10.64, 2.7]}}, "gap_in_hse06_ev": 5.77, "gap_in_r2scan_ev": 4.63, "levels": [{"charges": "+1/0", "above_valence_edge_in_hse06_ev": 5.64, "below_conduction_edge_in_hse06_ev": 0.13, "above_valence_edge_in_r2scan_ev": 4.58}, {"charges": "0/−1", "above_valence_edge_in_hse06_ev": 2.22, "below_conduction_edge_in_hse06_ev": 3.55, "above_valence_edge_in_r2scan_ev": 1.38}, {"charges": "+1/−1", "above_valence_edge_in_hse06_ev": 3.93, "below_conduction_edge_in_hse06_ev": 1.84, "above_valence_edge_in_r2scan_ev": 2.98}], "vertical_levels": [{"from_charge": "0", "to_charge": "−1", "above_valence_edge_in_hse06_ev": 5.24, "below_conduction_edge_in_hse06_ev": 0.53}], "u_by_charge_in_hse06_ev": {"0": -3.42}, "states_in_hse06": [{"charge": "+1", "unpaired_electrons": 0, "carriers": "on or beside the defect", "lowest_of_the_charges_tried_at_fermi_levels": "below 3.93 eV", "formation_energy_in_hse06_ev": -3.26, "formation_energy_in_r2scan_ev": -2.32, "correction_included_in_hse06_ev": 0.25, "bonds_of_the_added_H": "O at 0.96 Å", "unpaired_electrons_tried_in_either_method": [0], "starts": {"HSE06": 1, "r²SCAN": 24}, "largest_force_ev_per_angstrom": 0.03, "relaxed_positions_of_atoms_that_moved_over_0.15_angstrom": {"Al2": [3.38, 6.67, 4.77], "Al6": [2.96, 8.14, 6.91], "Al10": [5.81, 6.27, 2.21], "Al12": [2.47, 9.17, -1.08], "Al27": [3.12, 6.46, 1.82], "O30": [1.98, 6.42, 0.51], "O32": [1.63, 9.02, 0.41], "O38": [6.39, 4.44, 2.92], "O56": [6.91, 9.07, 9.69], "O60": [4.43, 7.65, 1.72], "O69": [1.0, 10.18, 5.39], "O71": [5.15, 6.76, 4.06], "O75": [2.81, 7.54, 8.72], "O77": [4.23, 9.57, 9.85], "O95": [1.94, 9.6, 7.81], "O96": [7.22, 7.26, 2.85], "H113": [4.5, 8.32, 1.03]}}, {"charge": "0", "unpaired_electrons": 1, "carriers": "on or beside the defect", "formation_energy_in_hse06_ev": 2.38, "formation_energy_in_r2scan_ev": 2.26, "bonds_of_the_added_H": "none", "atoms_with_most_spin": [{"atom": "H113", "spin": 0.89}], "other_minima": [{"uncorrected_energy_over_this_in_hse06_ev": 0.25, "unpaired_electrons": 1}], "unpaired_electrons_tried_in_either_method": [1], "starts": {"HSE06": 2, "r²SCAN": 29}, "largest_force_ev_per_angstrom": 0.025, "relaxed_positions_of_atoms_that_moved_over_0.15_angstrom": {"H113": [4.27, 9.9, 2.24]}}, {"charge": "−1", "unpaired_electrons": 0, "lowest_of_the_charges_tried_at_fermi_levels": "above 3.93 eV", "formation_energy_in_hse06_ev": 4.6, "formation_energy_in_r2scan_ev": 3.64, "correction_included_in_hse06_ev": 0.23, "bonds_of_the_added_H": "Al at 1.59 Å", "other_minima": [{"uncorrected_energy_over_this_in_hse06_ev": 0.33, "unpaired_electrons": 0}], "unpaired_electrons_tried_in_either_method": [0], "starts": {"HSE06": 2, "r²SCAN": 18}, "largest_force_ev_per_angstrom": 0.031, "relaxed_positions_of_atoms_that_moved_over_0.15_angstrom": {"Al10": [5.67, 6.4, 2.15], "Al12": [3.65, 9.04, 1.03], "Al20": [0.5, 7.66, 0.7], "O32": [1.88, 8.9, 0.84], "O42": [5.39, 0.9, 0.81], "O60": [4.27, 7.53, 1.6], "O64": [1.48, 10.49, 2.78], "O75": [2.98, 7.44, 8.75], "H113": [4.01, 10.21, 2.04]}}], "notes_on_the_results": {"warnings": ["HSE06 often shares a hole between two O in silica, as at five of our six sites of Al there, where spin resonance finds it on one."]}}